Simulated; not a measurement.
{"formula": "Au2InTe4", "space_group": "I4_1/amd", "property": "optical response and colour of a metal", "method": {"name": "r²SCAN+rVV10", "program": "dft", "known_error": "In our tests on 21 metals, its reflectance near 633 nm missed the measured one by 4 percentage points in the median, but by 19 to 28 in copper, TiN and AuAl₂, and in an earlier test by 38 in VN."}, "notes": ["The spectrum is that of independent particles, without local fields or spin–orbit coupling. The free electrons' damping isn't calculated, but taken as 0.1 eV. The transitions between bands are smeared by 0.1 eV, and their lifetimes, which would smooth peaks and dips, are left out.", "A reflectance is a flat surface's at normal incidence, and the colour is that of its mirror reflection in daylight. They and ε are means over polarisations. The film is free-standing and has that mean ε, and the sunlight is AM1.5G. The sphere is far smaller than the wavelength, and a value for a range is a mean over photon energy.", "r²SCAN+rVV10 puts the filled d bands of Au too high, so any transitions from them begin too low, in a true metal by some tenths of an eV.", "The lowest plasmon is taken as the first energy at which ε₁ rises through zero with an ε₂ under 2, or under 5 if that zero is sharp. The strongest peak of energy loss can lie far higher."], "structure": {"origin_choice": 2, "cell": {"a": 7.673, "c": 14.734}, "sites": [["Au", "8c", 0, 0, 0], ["In", "4b", 0, 0.25, 0.375], ["Te", "16h", 0, 0.0037, 0.7674]], "relaxed_in": "r²SCAN+rVV10", "starting_structure": "a calculated one from the Alexandria database"}, "values": {"unscreened_plasma_energy_of_free_electrons_eV": 3.14, "least_unscreened_plasma_energy_over_polarisations_eV": 1.26, "polarisation_of_plasmon_and_onset": "across c", "lowest_plasmon_eV": 0.88, "interband_onset_eV": null, "width_of_clear_window_above_plasmon_eV": 0.0, "reflectance_percent": {"450 nm": 39, "550 nm": 49, "633 nm": 47, "650 nm": 46}, "permittivity_at_633_nm": {"ε1": 8.1, "ε2": 17}, "interband_ε2": {"0.5 eV": 3.9, "0.75 eV": 0.95, "1 eV": 1.6, "1.25 eV": 9.3, "1.5 eV": 13, "2 eV": 17, "3 eV": 10, "5 eV": 9.9}, "colour_CIELAB": {"L*": 75, "a*": -4, "b*": 8, "C*": 9}, "sunlight_absorbed_by_an_opaque_piece_percent": 56, "daylight_through_a_10_nm_film_percent": 29, "width_of_hyperbolic_range_eV": 0.36, "absorption_of_a_small_sphere_in_water_um2_per_um3": {"400 to 700 nm": 16, "700 to 1350 nm": 3.7}, "mean_interband_ε2_from_800_to_2500_nm": 5.3}, "ground_state": {"method": "r²SCAN+rVV10", "program": "dft", "energy_above_hull_meV_per_atom": 99, "magnetic_order": "none"}, "notes_on_the_results": {"notes": ["The free electrons' plasma energy is 3.14 eV (3.7 across c and 1.3 along c). The plasmon is given for light polarised across c, where the crystal conducts best. With the transitions between bands, the lowest plasmon lies at 0.88 eV, where that polarisation's ε₁ rises through zero and ε₂, with the free electrons' part, is 3.1. With such a loss a zero counts only if its width is under a fifth of its energy, and this one's width is 0.10 eV, which depends on the assumed damping. By axis, the lowest plasmons are: 0.88 eV across c and none under 8 eV (a zero at 0.34 eV is too damped) along c.", "Up to 8 eV, the mean ε₂ of the transitions between bands has local peaks of 17 at 2.0 eV and 11 at 4.6 eV. For light polarised across c, the ε₂ of the transitions between bands is already over 1 at 0.3 eV, the lowest energy that is looked at, so no onset is given. It is over 1 at the plasmon, so no clear window, in which it would stay under 1, opens there.", "At 633 nm, by axis, ε is 5.7 + 23i across c and 13 + 6.9i along c. Depending on the polarisation, it reflects 52% across c and 36% along c, a contrast of 17 points by the unrounded values.", "Between 0.5 and 5 eV, a small sphere of it in water absorbs with its most prominent peak at 0.83 eV, where its cross-section for each volume is 17 μm² per μm³ and ε is −3.0 + 3.4i for the polarisation that absorbs most. By 5 eV that cross-section has risen further, to 53. The sphere's plasmon needs ε₁ near −3.5 and a small ε₂.", "From 0.46 eV to 0.82 eV the crystal is hyperbolic: ε₁ is negative for one polarisation and positive for another, and in both larger in size than ε₂. The loss matters least at 0.58 eV, where ε is −28 + 9.7i across c and 7.3 + 2.3i along c. Its lower end is set by the positive ε₁, and just beyond it ε is 4.5 + 4.7i along c. Its upper end is set by the negative ε₁, and just beyond it ε is −3.0 + 3.4i across c."]}, "run_times": {"this_property": ["r²SCAN+rVV10 single point with independent-particle optics (14 atoms, 147 k-points, 235 bands, k·p interpolation between the k-points): 3.2 min on 4 vCPUs (Intel Xeon)."]}}